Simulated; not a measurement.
{"formula": "Ba2Ag5Au3", "space_group": "Ibam", "property": "relaxed structure and formation energy", "method": {"name": "r²SCAN", "program": "dft", "known_error": "On alloys and other crystals with few anions or none in our tests, it missed measured formation enthalpies by 0.05 eV per atom and volumes by 1.5% on average. Its competing phases and elements may have used any of our builds. Put on one zero, their energies agreed within 0.13 meV per atom in nine of ten, but about one magnetic run in fifty ended in another state."}, "notes": ["A learned potential took the relaxation's first steps, and DFT finished it. No distortion of lower symmetry was looked for, except any that an order of spins or orbitals brings, so the crystal may be unstable against one.", "The values with spin–orbit coupling rest on a further run, with no atom moved. All the others leave it out.", "The hull is built from a list of measured and predicted phases of these elements, in the same method. Most of those were relaxed by a learned potential and then loosely by DFT, which in a few left the potential's cell as it was.", "In our tests the cohesive energies of 22 transition metals missed by 0.4 eV per atom on average, and a compound carries its elements' errors in proportion.", "The states at the Fermi level are averaged over about 0.1 eV.", "A label such as Ag1 counts that element's sites, in the structure's order.", "The formation energy is relative to bcc Ba, fcc Ag and fcc Au.", "Our list of phases has no other structure of this formula, so none was compared."], "structure": {"cell": {"a": 11.384, "b": 13.556, "c": 6.349}, "sites": [["Ba", "8j", 0.2261, 0.3742, 0], ["Ag", "4a", 0, 0, 0.25], ["Ag", "8g", 0, 0.2091, 0.25], ["Ag", "8j", 0.0991, 0.6459, 0], ["Au", "4b", 0.5, 0, 0.25], ["Au", "8j", 0.1643, 0.1099, 0]], "relaxed_in": "r²SCAN", "before_relaxation": {"source": "a calculated one from the Alexandria database", "space_group": "Ibam", "cell": {"a": 11.49, "b": 13.759, "c": 6.418}, "sites": [["Ba", "8j", 0.2256, 0.3732, 0], ["Ag", "4a", 0, 0, 0.25], ["Ag", "8g", 0, 0.2084, 0.25], ["Ag", "8j", 0.0983, 0.6461, 0], ["Au", "4b", 0.5, 0, 0.25], ["Au", "8j", 0.1651, 0.1092, 0]]}}, "values": {"formation_energy_eV_per_atom": -0.362, "energy_above_hull_meV_per_atom": 59, "cohesive_energy_eV_per_atom": 3.23, "band_gap_eV": 0.0, "states_at_fermi_level_per_eV_per_atom": 0.26, "unenhanced_sommerfeld_coefficient_mJ_per_K2_per_mol_of_atoms": 0.61, "density_g_per_cm3": 9.52, "volume_Å3_per_atom": 24.5, "magnetic_order": "none", "formation_energy_with_spin_orbit_eV_per_atom": -0.354, "band_gap_with_spin_orbit_eV": 0.0, "states_at_fermi_level_with_spin_orbit_per_eV_per_atom": 0.26, "dimensions_of_bonding": 3, "is_polar": false, "nearest_neighbours_Å": {"Ag–Au": 2.74, "Ag–Ag": 2.77, "Ba–Au": 3.42}, "neighbours": {"Ba": "6 Au at 3.42 to 3.65 Å and 11 Ag at 3.50 to 3.96 Å", "Ag1": "4 Ag (2 at 2.84 and 2 at 3.17 Å), 4 Au at 2.87 Å and 4 Ba at 3.89 Å", "Ag2": "5 Ag (2 at 2.77, 1 at 2.84 and 2 at 3.17 Å), 2 Au at 2.80 Å and 4 Ba (2 at 3.68 and 2 at 3.76 Å)", "Ag3": "3 Au (1 at 2.74 and 2 at 2.78 Å), 2 Ag at 2.77 Å and 4 Ba (2 at 3.50, 1 at 3.68 and 1 at 3.71 Å)", "Au1": "4 Ag at 2.78 Å, 2 Au at 3.17 Å and 4 Ba at 3.47 Å", "Au2": "5 Ag (1 at 2.74, 2 at 2.80 and 2 at 2.87 Å) and 4 Ba (2 at 3.42, 1 at 3.43 and 1 at 3.65 Å)"}, "lowest_mixture_of_other_formulas": [{"formula": "Ba2AgAu3", "space_group": "Fmmm", "share_of_atoms": 0.6, "formation_energy_eV_per_atom": -0.703, "structure_is_from": "Alexandria"}, {"formula": "Ag", "share_of_atoms": 0.4}], "energy_above_that_mixture_meV_per_atom": 59}, "notes_on_the_results": {"notes": ["No lower state came from starting with parallel spins.", "Its electrons could fill whole bands, but these overlap the next by at least 0.81 eV."]}, "run_times": {"relaxation_and_ground_state": ["The learned potential PET-MAD, first guess at the structure, which DFT may not use (20 atoms): 12 s on 4 vCPUs (AMD EPYC).", "r²SCAN single point, 2 runs (20 atoms): 16 s (81 k-points, light settings) and 18 s (24 k-points, spin-polarised) on 4 vCPUs (AMD EPYC).", "r²SCAN single point, 3 runs (20 atoms): from 10 s (81 k-points, spin-polarised, light settings) to 18 s (256 k-points) on 16 vCPUs (AMD EPYC), summing to 42 s.", "r²SCAN relaxation (20 atoms, 96 k-points, 5 steps): 45 s on 16 vCPUs (Intel Xeon).", "r²SCAN single point with band energies, 3 runs (20 atoms, 96 k-points): from 21 s (bands at 101 k-points) to 55 s (bands at 50 k-points) on 16 vCPUs, summing to 1.8 min.", "r²SCAN single point with density of states (20 atoms, 45 k-points, 360-point k-mesh for the density of states): 16 s on 16 vCPUs (AMD EPYC).", "r²SCAN+SOC single point with density of states (20 atoms, 45 k-points, 360-point k-mesh for the density of states): 2.1 min on 16 vCPUs (Intel Xeon).", "Together these used 92 vCPU-minutes."]}}